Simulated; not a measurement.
{"formula": "BaSi4O9", "space_group": "P321", "property": "point defect", "of": {"defect": "C on O's site", "site": ["O", "6g", 0.2586, 0.7406, 0.6759]}, "method": {"name": "r²SCAN supercell at one k-point, searched from several starting structures in PBEsol, relaxed in VASP, given its energies by single points in our DFT code, corrected for its size, and set against HSE06's band edges", "program": "VASP 6.6.1 for the supercells' structures, with our DFT code for their energies, our DFT code for the band edges and the permittivity, and pydefect 0.10.1 for the correction", "known_error": "Twenty-four acceptors' levels were 0.26 eV from measured ones on average, and mostly too deep; formation energies were 0.5 eV off for Schottky and Frenkel pairs, nearly all in halides, and a like calculation of neutral oxygen vacancies was 0.8 eV off. All those tests but the oxygen vacancies' had VASP's energies for the supercells, and not our DFT code's. The cells weren't relaxed again in our DFT code, which would usually change the energies only slightly."}, "notes": ["The remaining notes are on the crystal's structure and ground state.", "The measured crystal that matches it was made under high pressure, and may be only metastable at normal pressure.", "A real form can lie above another if it is made at high pressure or temperature. DFT can also misrank two forms, as r²SCAN puts rutile above anatase, and hcp Co above bcc.", "The gap in r²SCAN is typically 20 to 30% too narrow, by our tests."], "caution": "Some of these results are doubtful; see the notes after them.", "structure": {"cell": {"a": 11.266, "c": 4.487}, "sites": [["Ba", "3e", 0.3343, 0, 0], ["Si", "1a", 0, 0, 0], ["Si", "2d", "1/3", "2/3", 0.9032], ["Si", "3f", 0.8188, 0, 0.5], ["Si", "6g", 0.1477, 0.6649, 0.4125], ["O", "3f", 0.5289, 0, 0.5], ["O", "6g", 0.0713, 0.1491, 0.7657], ["O", "6g", 0.1114, 0.7863, 0.33], ["O", "6g", 0.186, 0.6018, 0.1308], ["O", "6g", 0.2586, 0.7406, 0.6759]], "relaxed_in": "r²SCAN", "starting_structure": "a measured one from the Crystallography Open Database"}, "values": {"host_band_gap_eV": 6.45, "stable_charges": null, "transition_levels": [{"charges": "+2/+1", "above_valence_band_eV": 2.33, "below_conduction_band_eV": 4.13}, {"charges": "+1/0", "above_valence_band_eV": null, "below_conduction_band_eV": null}, {"charges": "0/-1", "above_valence_band_eV": null, "below_conduction_band_eV": null}, {"charges": "-1/-2", "above_valence_band_eV": 4.72, "below_conduction_band_eV": 1.73}], "formation_energy_with_fermi_level_at_valence_band_top_eV": {"+2": null, "+1": null, "0": null, "-1": 7.97, "-2": 12.69}, "formation_energy_with_fermi_level_in_mid_gap_eV": null, "growth_for_these_energies": {"favours_the_defect": "most", "chemical_potentials_from_elements_at_0_K_eV": {"C": 0.0, "O": -4.23}, "in_equilibrium_with": ["the phases into which the crystal would decompose, in its place", "elemental C", "solid SiO₂ from the Materials Project", "solid SiC from the Materials Project"]}, "unpaired_electrons": {"+2": null, "+1": null, "0": 0, "-1": 1, "-2": 0}}, "ground_state": {"method": "r²SCAN", "program": "our DFT code", "energy_above_hull_meV_per_atom": 30, "magnetic_order": "none"}, "notes_on_the_results": {"notes": ["Charges from +2 to −2 were calculated, in a supercell of 126 atoms whose images lie 11.3 Å apart. There, at one mean-value k-point, away from Γ, VASP relaxed 18 defect structures with PBEsol, and then, with r²SCAN, the best at each charge that the defect held. A relaxation stops, often at its first step in the second functional, once it is predicted to gain under 4 meV more in the first or 8 meV in the second, and that gain is counted. One that runs out of steps may have up to 50 meV left. The size correction (after Kumagai and Oba) uses a static permittivity of 8.3 to 9.2 by axis. Of three sites it is on the one that is lowest at a charge of −2, by 0.11 and 0.51 eV in PBEsol. Its other charges were started only there, and on another site its levels may differ. Of the five sites that O has, only three were calculated.", "Aligned by the mean electrostatic potential, HSE06's valence-band top lies 0.86 eV below r²SCAN's, and its conduction-band bottom 0.31 eV above r²SCAN's, whose gap is 5.29 eV with the supercell's settings. Unless it is said below, a deep level stays put while those edges move, so its depth changes by that edge's shift.", "The formation energies and levels are from single points in our DFT code with r²SCAN, at the same k-point, on the structures that VASP relaxed: the perfect cell's and the defect's at charges of +2, +1, 0, −1 and −2. The elements' energies are our DFT code's too, as the chemical potentials are. The structures, the spins, the orbitals that decide which states count and the relaxation that follows a capture are VASP's. So are r²SCAN's own gap and band edges above.", "At a charge of −2, it has 3 Si at 1.74 to 1.92 Å, where O had 2 Si at 1.62 to 1.77 Å, and lies 0.5 Å off the site. At a charge of −1, with one unpaired electron and 67% of the atoms' spin on one C, it has 3 Si at 1.78 to 2.00 Å, where O had 2 Si at 1.62 to 1.77 Å, and lies 0.5 Å off the site. At a charge of +1, with one unpaired electron and 68% of the atoms' spin on one C, it has 1 O at 1.41 Å and 1 Si at 1.83 Å, where O had 2 Si at 1.62 to 1.77 Å (of which 1 Si is now 1.87 Å away), and lies 0.8 Å off the site, and one O atom has moved 0.8 Å off its site. At a charge of +2, it has 2 O at 1.46 to 1.51 Å and 1 Si at 1.79 Å, where O had 2 Si at 1.62 to 1.77 Å (of which 1 Si is now 1.92 Å away), and lies 1.2 Å off the site.", "These energies put the crystal 30 meV per atom above its competing phases of other formulas, which is within the functional's error, so it is taken as level with them, which narrows the chemical potentials' range or fixes them.", "The following capture's numbers are only for information, and aren't settled, since the energy of one of its two charges isn't. At a charge of −1 the defect can capture a hole from the valence-band top, which frees 3.27 eV. The atoms then move, by 6.0 amu^½ Å in mass-weighted distance, and give 1.64 eV to phonons, so the emission peaks at 1.63 eV. Of that relaxation, 0.38 eV is the correction for the cell's size, mostly for the ions' polarisation beyond it. The motion and its forces are only those within the cell. By the forces that set off that motion, the phonons' mean energy is 63 meV, and so the Huang–Rhys factor is 26. That makes the band 0.76 eV wide at half its height in the cold, and 0.83 eV at 300 K. The two states' parabolas cross 0.41 eV up, which is the classical barrier to capture without light. Any error in HSE06's gap passes into these energies. This capture is at the level (0/−1), 3.27 eV above the valence-band top and 3.18 eV below the conduction-band bottom. That isn't among the levels above, since the state at a charge of 0 misses being stable by 0.16 eV where it comes nearest. In that state, it has 1 O at 1.68 Å and 2 Si at 1.83 Å, where O had 2 Si at 1.62 to 1.77 Å, and lies 0.5 Å off the site.", "The closed shell at a charge of 0 came out unstable beside a stable open one, from whose structure it wasn't started. So a lower form or spin of it may have been missed, and its energy and levels aren't settled. That charge may be the lowest in mid-gap, so the energy there isn't settled.", "These numbers aren't settled, and are only for information. With the Fermi level at the valence-band top, the formation energy came out at 4.69 eV at a charge of 0.", "O₂ is taken as no richer than at 1000 K and 1 bar, and all else is at 0 K. With the Fermi level near enough to the valence-band top, or less than 0.11 eV below the conduction-band bottom, its energy is below zero, so it would form until it had pushed the Fermi level back.", "Only the nearest neighbours are listed, so longer bonds may be left out. HSE06 often makes so wide a gap too narrow, by a few tenths of an eV or, in the widest, by over 2 eV, so levels may lie further from one edge or both than is given, and one just inside the true gap may be missed. The edges' error also passes into the formation energies of charged states, and of those with a shallow or localised carrier.", "With two or more holes, this defect may have a lower structure than the search found, since the atoms around it can then bond or move in more ways than were tried. So the values that this is likeliest to change aren't given, and the others are for the structures that were found.", "The remaining notes are on the crystal's structure and ground state.", "The crystal's relaxation began in space group P3 with 42 atoms in the primitive cell, and ended within 0.03 Å of the higher symmetry of space group P321.", "Another structure of this formula, one from the Materials Project in space group P-6c2, lies 21 meV per atom below the crystal."]}, "run_times": {"this_property": ["Our DFT code, r²SCAN single point, 7 runs: from 30 s (126 atoms, 1 k-point) to 6.1 min (126 atoms, 1 k-point, spin-polarised, charged cell) on 4 vCPUs, summing to 15 min.", "Our DFT code, HSE06 single point with band energies (42 atoms, 20 k-points, bands at 1 k-point): 3.0 min on 16 vCPUs (AMD EPYC).", "Our DFT code, r²SCAN single point with band energies (42 atoms, 45 k-points, bands at 4 k-points): 14 s on 16 vCPUs (AMD EPYC).", "Our DFT code, r²SCAN DFPT Γ-point phonons, permittivity and Born charges with their ground state (42 atoms, 20 k-points, further k-points of its own for the field's response): 2.5 min on 16 vCPUs (AMD EPYC).", "pydefect, finite-size charge corrections, 19 runs: 2 to 4 s each on 4 vCPUs, summing to 52 s.", "Its runs, timed or not, include those on the perfect crystal, and any on an element, but not those behind its hull of competing phases."]}}